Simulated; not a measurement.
{"formula": "PaTiI6", "space_group": "P-31m", "property": "magnetic ground state among collinear orders", "method": {"name": "r²SCAN+U+rVV10 (U = 1.4 eV on Ti)", "program": "dft", "known_error": "On oxides and halides with a U in our tests, it told rightly whether a magnet has a net moment or is an antiferromagnet in 158 of 184, missed measured ordered moments by 0.3 μB on average, and gave an order to 10 of 11 that really have none."}, "notes": ["The moments are spins alone, and a site's is that within a sphere whose radius is about 0.4 of its atom's shortest bond.", "The values with spin–orbit coupling rest on a further run, with no atom moved and the spins started along c. All the others leave it out.", "Few compounds of Pa have been made, so a missing competing phase is likelier than usual.", "A partly filled 5f shell has several states in r²SCAN, and a calculation can end in one that is up to 0.1 eV per atom above the lowest, with another gap and another ranking of the magnetic orders.", "The moments on protactinium are the spins alone, without the orbital moment, which opposes the spin and is usually as large or larger. The real moments on protactinium, and their order, may be quite different, or they may vanish.", "r²SCAN puts the filled 5f levels of protactinium too high and the empty ones too low, so the real gap may be much wider than r²SCAN's, as it was by 1.5 to 2 eV in our tests of three dioxides.", "With spin–orbit coupling a gap in r²SCAN+U+rVV10 is usually too narrow, so it needn't be nearer the real one than the gap without."], "caution": "Some of these results are doubtful; see the notes after them.", "structure": {"cell": {"a": 7.318, "c": 7.136}, "sites": [["Pa", "1a", 0, 0, 0], ["Ti", "1b", 0, 0, 0.5], ["I", "6k", 0.3265, 0, 0.2619]], "relaxed_in": "r²SCAN+U+rVV10 (U = 1.4 eV on Ti)", "starting_structure": "a calculated one from the Alexandria database"}, "values": {"magnetic_order": "antiferromagnetic", "kind_of_order_is_decided_in_this_method": true, "net_moment_μB_per_formula_unit": 0.0, "site_moments_μB": {"Pa": [1.11, -1.11], "Ti": [1.59, -1.59]}, "with_spin_orbit": {"sizes_of_spin_moments_μB": {"Pa": 1.03, "Ti": 1.6}}, "without_it_on_the_same_k_points": {"sizes_of_spin_moments_μB": {"Pa": 1.11, "Ti": 1.59}}, "list_of_orders": [{"order": "the ground state's order (spins opposed in none of the Pa–Ti pairs at 3.57 Å and 2/3 of the Pa–Pa pairs at 7.32 Å)", "energy_meV_per_magnetic_atom": -15.5}, {"order": "spins opposed in half of the Pa–Ti pairs at 3.57 Å and none of the Pa–Pa pairs at 7.32 Å", "energy_meV_per_magnetic_atom": -9.2}, {"order": "spins opposed in half of the Pa–Ti pairs at 3.57 Å and 2/3 of the Pa–Pa pairs at 7.32 Å", "energy_meV_per_magnetic_atom": -9.0}, {"order": "spins opposed in all of the Pa–Ti pairs at 3.57 Å and 2/3 of the Pa–Pa pairs at 7.32 Å", "energy_meV_per_magnetic_atom": -0.3}, {"order": "Pa opposed to Ti (spins opposed in all of the Pa–Ti pairs at 3.57 Å and none of the Pa–Pa pairs at 7.32 Å)", "energy_meV_per_magnetic_atom": 0}]}, "ground_state": {"method": "r²SCAN+U+rVV10", "program": "dft", "energy_above_hull_meV_per_atom": 0}, "notes_on_the_results": {"notes": ["By their coarse meshes of k-points, the list's energies can be several meV off.", "The crystal's relaxation began in space group C2/m with 8 atoms in the primitive cell, and ended within 0.03 Å of the higher symmetry of space group P-31m.", "Spins are parallel out to 7.14 Å, and opposed in 2/3 of the Pa–Pa pairs at 7.32 Å and in 2/3 of the Ti–Ti pairs at 7.32 Å. The spins form alternating (010) layers, 6.3 Å apart.", "This is the lowest state found from 11 collinear starts. The list's distances and energies, per Pa or Ti atom, are from rougher runs with fewer k-points, on the structure relaxed from parallel spins. With the two compared states relaxed and with the full k-points, this state lies 15.9 meV per Pa or Ti atom below the state that parallel spins led to. Some spins of a parallel start turned over by themselves, so there is no relaxed parallel state to compare with. The list leaves out the state without moments, which lies at +673.", "The electrons with a U may settle in several states, and this is the lowest that a search found in this cell."]}}